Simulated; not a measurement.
{"subject": "A step of wet etching: the Ge–O bond of Ge(OH)₃–OGe(OH)₃, attacked in water by HF with H₃O⁺, with 3 further water molecules", "context": "The cluster is a free molecule that stands for one site of GeO₂, with no lattice to hold it. The etchant is met in acidified HF. Clusters and etchants are crossed systematically, so this needn't be a workable etch, and one step's rate isn't a film's etch rate.", "cluster_smiles": "[OH][Ge]([OH])([OH])[O:2][Ge:1]([OH])([OH])[OH]", "etchant_smiles": "[FH:3].[OH3+]", "numbered_atoms": "1 is the centre, 2 leaves it, and 3 or an atom like it attacks. Protons on N, O, S and halogens are free to move, so the names are of the starting forms.", "total_charge": 1, "method": {"search": "A learned potential (OrbMol-v2), with a correction for the solvent that we fitted to DFT, searched at random for the complexes, intermediates and saddles, with protons passing directly or by way of the other molecules. It kept only paths on which the named etchant breaks the named bond, though a water may bind the centre too, and which leave the cluster's other bonds whole. So an attack by another of the molecules, on another bond or on a capping group may be faster. Most of that search ran on a quicker network that we taught to copy the potential, which then refined the lowest. All structures are closed shells, so no path by way of radicals, or of the solid's own electrons and holes, was searched.", "structures_and_vibrations": "B3LYP-D4 in PySCF, in a C-PCM continuum of water with SMD's radii (but at least 2 Å for metals), then converged the lowest candidates, followed each saddle downhill to both its ends by relaxations in short steps, and gave the vibrations, by differences of its forces. Its basis is def2-SVP on H to F, and def2-TZVP on heavier atoms without the main groups' f functions, with diffuse functions on N, chalcogens and halogens. Every structure, vibration and energy here is from DFT or beyond. ", "energies": "Final energies are single points by PySCF, in the def2-TZVPD basis with density fitting, in SMD's continuum of water at 25 °C, with SMD18's radii for Br and I and at least 2 Å for each metal. Elements past Kr have def2's scalar-relativistic core potentials, and there is no other relativity, no spin–orbit coupling and no counterpoise correction. The second continuum is C-PCM, with 1.2 times the van der Waals radii (1.32 Å for H, and at least 2.4 Å for metals) and no surface tensions. The values in a vacuum are on the same structures. There most ions with two or more negative charges don't bind their last electrons, which only the basis holds in. CCSD(T) is a composite estimate of its basis limit in a vacuum, with ωB97M-V's solvation energy added: Hartree–Fock in quadruple zeta, MP2's correlation extrapolated from triple and quadruple zeta (both by PySCF), and Psi4's DLPNO-CCSD(T) less its local MP2 in triple zeta, with its normal cut-offs, but for a tight one on pairs and looser ones on triples. The bases are jun-cc-pV(n+d)Z for H, B to F and Al to Cl, cc-pwCVnZ for the d block, and aug-cc-pwCVnZ less its highest diffuse shell for the heavier p block, with core potentials from Cu on. The d block's outer cores and the heavier p block's d shells are correlated, and other cores are frozen. On 14 small reactions of ours, the local approximation was 0.014 eV (0.6% of their mean size) from canonical CCSD(T) on average, and at most 0.04 eV (3%), and bound every complex a little too weakly.", "charges_and_bond_orders": "Charges, Wiberg's bond orders (both in intrinsic atomic orbitals) and frontier levels are ωB97M-V's in SMD. Atoms are numbered by their lines in that point's own structure, and angles are in degrees.", "free_energies": "A free energy adds to each method's energy the zero-point and thermal terms of a rigid rotor and harmonic oscillator, with Grimme's free-rotor entropy for soft modes, at 1 mol/L. Each state is the lowest arrangement that was found for it, with no symmetry number or entropy of conformers, so values are for one bond. Changes of conformer and of hydrogen bonds, the moves of protons away from an intermediate's centre or within the reactants' and products' complexes, and a metal's uptake of water are all taken to be fast.", "barriers_and_rates": "The barrier is the largest rise in free energy along the path, from the separate reactants, their complex, or any intermediate that is reached before that rise's top. B3LYP-D4, with estimated thermal terms, judges which minima off the path are so reached. But where such a minimum seemed deep enough to raise the barrier, and its way in lay within about 30 kJ/mol of that top, ωB97M-V at 25 °C settles it for all methods. Every method's barrier is along the path that is lowest by ωB97M-V, which needn't be its own lowest. Rates are Eyring's, with no tunnelling or recrossing. The continuum is that of pure water at 25 °C at every temperature, which is a rough stand-in for a hot or concentrated bath, and its own entropy is counted in the energy. Bringing molecules together costs a gas's entropy here, so a barrier from the separate reactants probably grows too fast with temperature, by roughly 15 kJ/mol in 100 K, and these rates give no reliable activation energy."}, "known_errors": "These calculations missed their check against measurements, in every method. On 31 measured rates of molecules in water, ωB97M-V's barriers are 13 kJ/mol (17%) off on average, which is over a hundredfold in rate. It orders 49 of 53 clearly different pairs of molecules' rates rightly, but its differences are about as far off as the measured ones are large. Against 19 etch rates of Si, Ge and their compounds, each taken as one site's barrier, it's 27 kJ/mol (30%) off, and orders only 16 of 21 clear pairs rightly, so it doesn't predict selectivities. Its 22 activation energies are 30 kJ/mol (51%) too low on average. No molecule tested an oxidation, fluoride's attack on Si, or any bond of Si or Ge but Si–O, and nothing tested HfO₂, ZrO₂, a low-k film or any III–V compound but AlN. In our own tests, three new searches in place of the one, with an earlier and less thorough way of following them up, moved 102 barriers by 4 kJ/mol (6%) on average, 13 of them by over 10, and by at most 26. Converging and vibrating the structures again in a triple-zeta basis on every atom moved 21 smaller cases' barriers by 1.2 kJ/mol (1.4%) on average, and by at most 4. The forces leave out the grid's response. Adding it, on a finer grid, moved 34 structures' free energies by 0.3 kJ/mol on average (0.4% of a typical barrier), and by at most 3.", "separate_reactants": {"about": "The zero of every level is the cluster alone at 1 mol/L, and the etchant together with its waters at 1 mol/L, each in the continuum. That leaves out the coming together of HF and H₃O⁺ from a dilute bath, whose free energy is +21 kJ/mol by ωB97M-V at 1 mol/L, from three waters round each.", "cluster": {"centre": "Ge6", "centre's_charge": 1.8, "centre's_neighbours": [{"atoms": "Ge6–O5", "group": "O(Ge), which leaves", "length_ang": 1.78, "bond_order": 0.73, "charge": -0.94, "hydrogen_bonds_accepted": 0}, {"atoms": "Ge6–O7", "group": "OH", "length_ang": 1.769, "bond_order": 0.79, "charge": -0.87, "hydrogen_bonds_accepted": 0, "angle_from_the_leaving_atom": 110}, {"atoms": "Ge6–O8", "group": "OH", "length_ang": 1.774, "bond_order": 0.78, "charge": -0.88, "hydrogen_bonds_accepted": 0, "angle_from_the_leaving_atom": 110}, {"atoms": "Ge6–O9", "group": "OH", "length_ang": 1.768, "bond_order": 0.79, "charge": -0.87, "hydrogen_bonds_accepted": 0, "angle_from_the_leaving_atom": 111}], "highest_filled_eV": -11.494, "lowest_empty_eV": 0.254}, "etchant_with_its_waters": {"molecules": "HF + H₃O⁺ + 3 H₂O", "highest_filled_eV": -12.274, "imaginary_modes_counted_as_real_per_cm": ["30i"]}}, "mechanism": "associative: the centre takes a new group, and the bond breaks afterwards", "lowest_path_found": [{"point": "the reactants' complex", "molecules": "Ge₂H₆O₇ + F⁻ + 2 H₃O⁺ + 2 H₂O", "free_energy_at_25_C_kJ_per_mol": {"ωB97M-V": 21.4, "PBE0-D3(BJ)": 15.5, "r²SCAN-D4": 13.3, "LC-ωPBE-D3(BJ)": 23.6}, "energy_without_thermal_terms_by_ωB97M-V_kJ_per_mol": -63.0, "centre": "Ge6", "centre's_charge": 1.8, "centre's_neighbours": [{"atoms": "Ge6–O5", "group": "O(Ge), which leaves", "length_ang": 1.777, "bond_order": 0.73, "charge": -0.92, "hydrogen_bonds_accepted": 0}, {"atoms": "Ge6–O7", "group": "OH", "length_ang": 1.766, "bond_order": 0.79, "charge": -0.84, "hydrogen_bonds_accepted": 1, "angle_from_the_leaving_atom": 112}, {"atoms": "Ge6–O8", "group": "OH", "length_ang": 1.764, "bond_order": 0.81, "charge": -0.85, "hydrogen_bonds_accepted": 0, "angle_from_the_leaving_atom": 108}, {"atoms": "Ge6–O9", "group": "OH", "length_ang": 1.782, "bond_order": 0.75, "charge": -0.84, "hydrogen_bonds_accepted": 1, "angle_from_the_leaving_atom": 111}]}, {"point": "saddle 1", "what": "Between the two ends of its descents, Ge6–F10 forms.", "unstable_mode_per_cm": "123i", "that_mode_mostly_changes": ["Ge6–F10"], "free_energy_at_25_C_kJ_per_mol": {"ωB97M-V": 32.9, "PBE0-D3(BJ)": 32.6, "r²SCAN-D4": 25.8, "LC-ωPBE-D3(BJ)": 39.8, "ωB97M-V in C-PCM": 52.1}, "energy_without_thermal_terms_by_ωB97M-V_kJ_per_mol": -54.7, "centre": "Ge6", "centre's_charge": 1.78, "centre's_neighbours": [{"atoms": "Ge6–O5", "group": "O(Ge), which leaves", "length_ang": 1.776, "bond_order": 0.73, "charge": -0.92, "hydrogen_bonds_accepted": 0}, {"atoms": "Ge6–O7", "group": "OH", "length_ang": 1.781, "bond_order": 0.75, "charge": -0.82, "hydrogen_bonds_accepted": 1, "angle_from_the_leaving_atom": 117}, {"atoms": "Ge6–O8", "group": "OH", "length_ang": 1.765, "bond_order": 0.81, "charge": -0.85, "hydrogen_bonds_accepted": 0, "angle_from_the_leaving_atom": 111}, {"atoms": "Ge6–O9", "group": "OH", "length_ang": 1.808, "bond_order": 0.69, "charge": -0.82, "hydrogen_bonds_accepted": 1, "angle_from_the_leaving_atom": 105}, {"atoms": "Ge6–F10", "group": "F", "length_ang": 2.511, "bond_order": 0.13, "charge": -0.63, "hydrogen_bonds_accepted": 1, "angle_from_the_leaving_atom": 83}]}, {"point": "intermediate 1", "what": "an adduct", "molecules": "Ge₂H₆O₇F⁻ + 2 H₃O⁺ + 2 H₂O", "free_energy_at_25_C_kJ_per_mol": {"ωB97M-V": 17.8, "PBE0-D3(BJ)": 18.3, "r²SCAN-D4": 6.9, "LC-ωPBE-D3(BJ)": 25.4, "ωB97M-V in C-PCM": 35.8}, "energy_without_thermal_terms_by_ωB97M-V_kJ_per_mol": -74.8, "centre": "Ge6", "centre's_charge": 1.76, "centre's_neighbours": [{"atoms": "Ge6–O5", "group": "O(Ge), which leaves", "length_ang": 1.801, "bond_order": 0.68, "charge": -0.93, "hydrogen_bonds_accepted": 0}, {"atoms": "Ge6–O7", "group": "OH", "length_ang": 1.806, "bond_order": 0.71, "charge": -0.83, "hydrogen_bonds_accepted": 1, "angle_from_the_leaving_atom": 121}, {"atoms": "Ge6–O8", "group": "OH", "length_ang": 1.786, "bond_order": 0.77, "charge": -0.87, "hydrogen_bonds_accepted": 0, "angle_from_the_leaving_atom": 114}, {"atoms": "Ge6–O9", "group": "OH", "length_ang": 1.887, "bond_order": 0.56, "charge": -0.81, "hydrogen_bonds_accepted": 1, "angle_from_the_leaving_atom": 95}, {"atoms": "Ge6–F10", "group": "F", "length_ang": 1.939, "bond_order": 0.41, "charge": -0.6, "hydrogen_bonds_accepted": 1, "angle_from_the_leaving_atom": 89}]}, {"point": "saddle 2", "what": "Between the two ends of its descents, H19 moves from O14 to O5.", "unstable_mode_per_cm": "348i", "that_mode_mostly_changes": ["O5–H19", "O14–H19"], "free_energy_at_25_C_kJ_per_mol": {"ωB97M-V": 15.4, "PBE0-D3(BJ)": 17.0, "r²SCAN-D4": 5.5, "LC-ωPBE-D3(BJ)": 21.7, "ωB97M-V in C-PCM": 25.9}, "energy_without_thermal_terms_by_ωB97M-V_kJ_per_mol": -71.5, "note": "By ωB97M-V, with the thermal terms, it lies under a neighbouring minimum, and so is no barrier from that side.", "centre": "Ge6", "centre's_charge": 1.78, "centre's_neighbours": [{"atoms": "Ge6–O5", "group": "O(Ge), which leaves", "length_ang": 1.932, "bond_order": 0.48, "charge": -0.86, "hydrogen_bonds_accepted": 1}, {"atoms": "Ge6–O7", "group": "OH", "length_ang": 1.812, "bond_order": 0.69, "charge": -0.82, "hydrogen_bonds_accepted": 2, "angle_from_the_leaving_atom": 89}, {"atoms": "Ge6–O8", "group": "OH", "length_ang": 1.813, "bond_order": 0.68, "charge": -0.82, "hydrogen_bonds_accepted": 1, "angle_from_the_leaving_atom": 87}, {"atoms": "Ge6–O9", "group": "OH", "length_ang": 1.789, "bond_order": 0.76, "charge": -0.87, "hydrogen_bonds_accepted": 0, "angle_from_the_leaving_atom": 89}, {"atoms": "Ge6–F10", "group": "F", "length_ang": 1.852, "bond_order": 0.5, "charge": -0.64, "hydrogen_bonds_accepted": 0, "angle_from_the_leaving_atom": 178}], "other_changing_bonds": [{"atoms": "O5–H19", "length_ang": 1.258, "bond_order": 0.36}, {"atoms": "O14–H19", "length_ang": 1.163, "bond_order": 0.46}]}, {"point": "intermediate 2", "what": "an adduct", "molecules": "Ge₂H₇O₇F + H₃O⁺ + 3 H₂O", "free_energy_at_25_C_kJ_per_mol": {"ωB97M-V": 6.6, "PBE0-D3(BJ)": 11.3, "r²SCAN-D4": 3.4, "LC-ωPBE-D3(BJ)": 15.2, "ωB97M-V in C-PCM": 14.1}, "energy_without_thermal_terms_by_ωB97M-V_kJ_per_mol": -83.3, "centre": "Ge6", "centre's_charge": 1.8, "centre's_neighbours": [{"atoms": "Ge6–O5", "group": "OH(Ge), which leaves", "length_ang": 2.016, "bond_order": 0.39, "charge": -0.8, "hydrogen_bonds_accepted": 0}, {"atoms": "Ge6–O7", "group": "OH", "length_ang": 1.805, "bond_order": 0.69, "charge": -0.82, "hydrogen_bonds_accepted": 2, "angle_from_the_leaving_atom": 86}, {"atoms": "Ge6–O8", "group": "OH", "length_ang": 1.805, "bond_order": 0.69, "charge": -0.81, "hydrogen_bonds_accepted": 1, "angle_from_the_leaving_atom": 85}, {"atoms": "Ge6–O9", "group": "OH", "length_ang": 1.78, "bond_order": 0.78, "charge": -0.86, "hydrogen_bonds_accepted": 0, "angle_from_the_leaving_atom": 90}, {"atoms": "Ge6–F10", "group": "F", "length_ang": 1.82, "bond_order": 0.54, "charge": -0.62, "hydrogen_bonds_accepted": 0, "angle_from_the_leaving_atom": 178}]}, {"point": "saddle 3", "what": "Between the two ends of its descents, Ge6–O5 breaks.", "unstable_mode_per_cm": "36i", "that_mode_mostly_changes": ["O5–Ge6"], "free_energy_at_25_C_kJ_per_mol": {"ωB97M-V": 20.8, "PBE0-D3(BJ)": 23.8, "r²SCAN-D4": 19.8, "LC-ωPBE-D3(BJ)": 32.0, "ωB97M-V in C-PCM": 25.9}, "energy_without_thermal_terms_by_ωB97M-V_kJ_per_mol": -70.1, "centre": "Ge6", "centre's_charge": 1.84, "centre's_neighbours": [{"atoms": "Ge6–O5", "group": "OH(Ge), which leaves", "length_ang": 2.706, "bond_order": 0.1, "charge": -0.84, "hydrogen_bonds_accepted": 0}, {"atoms": "Ge6–O7", "group": "OH", "length_ang": 1.784, "bond_order": 0.73, "charge": -0.81, "hydrogen_bonds_accepted": 2, "angle_from_the_leaving_atom": 81}, {"atoms": "Ge6–O8", "group": "OH", "length_ang": 1.767, "bond_order": 0.78, "charge": -0.82, "hydrogen_bonds_accepted": 1, "angle_from_the_leaving_atom": 82}, {"atoms": "Ge6–O9", "group": "OH", "length_ang": 1.76, "bond_order": 0.82, "charge": -0.85, "hydrogen_bonds_accepted": 0, "angle_from_the_leaving_atom": 72}, {"atoms": "Ge6–F10", "group": "F", "length_ang": 1.765, "bond_order": 0.62, "charge": -0.58, "hydrogen_bonds_accepted": 0, "angle_from_the_leaving_atom": 173}]}, {"point": "the products' complex", "molecules": "GeH₄O₄ + GeH₃O₃F + H₃O⁺ + 3 H₂O", "free_energy_at_25_C_kJ_per_mol": {"ωB97M-V": 18.4, "PBE0-D3(BJ)": 15.9, "r²SCAN-D4": 14.6, "LC-ωPBE-D3(BJ)": 26.6, "ωB97M-V in C-PCM": 33.7}, "energy_without_thermal_terms_by_ωB97M-V_kJ_per_mol": -72.2, "centre": "Ge6", "centre's_charge": 1.87, "centre's_neighbours": [{"atoms": "Ge6–O5", "group": "OH(Ge), which leaves", "length_ang": 3.504, "bond_order": 0, "charge": -0.85, "hydrogen_bonds_accepted": 1}, {"atoms": "Ge6–O7", "group": "OH", "length_ang": 1.78, "bond_order": 0.74, "charge": -0.82, "hydrogen_bonds_accepted": 2}, {"atoms": "Ge6–O8", "group": "OH", "length_ang": 1.763, "bond_order": 0.78, "charge": -0.83, "hydrogen_bonds_accepted": 1}, {"atoms": "Ge6–O9", "group": "OH", "length_ang": 1.753, "bond_order": 0.83, "charge": -0.86, "hydrogen_bonds_accepted": 0}, {"atoms": "Ge6–F10", "group": "F", "length_ang": 1.751, "bond_order": 0.65, "charge": -0.56, "hydrogen_bonds_accepted": 0}]}], "barrier": {"at_25_C_kJ_per_mol": {"ωB97M-V": 32.9, "PBE0-D3(BJ)": 32.6, "r²SCAN-D4": 26.7, "LC-ωPBE-D3(BJ)": 39.8, "ωB97M-V in C-PCM": 52.1}, "range_over_the_methods_kJ_per_mol": 25.4, "that_range_as_percent_of_ωB97M-V's_barrier": 77, "by_ωB97M-V_it_runs": "from the separate reactants to saddle 1", "its_parts_by_ωB97M-V_kJ_per_mol": {"energy_in_a_vacuum": -129.1, "the_continuum": 74.3, "zero_point_energy": 20.7, "thermal_enthalpy": -7.3, "minus_T_times_entropy": 74.2}, "the_same_rise_by_the_structures'_B3LYP-D4_kJ_per_mol": 17.4}, "rates": [{"celsius": 25, "barrier_by_ωB97M-V_kJ_per_mol": 32.9, "log10_of_the_rate_per_second_with_1_mol_per_L_of_etchant_with_its_parts_together": {"ωB97M-V": 7.0, "PBE0-D3(BJ)": 7.1, "r²SCAN-D4": 8.1, "LC-ωPBE-D3(BJ)": 5.8, "ωB97M-V in C-PCM": 3.7}}, {"celsius": 80, "barrier_by_ωB97M-V_kJ_per_mol": 46.2, "log10_of_the_rate_per_second_with_1_mol_per_L_of_etchant_with_its_parts_together": {"ωB97M-V": 6.0, "PBE0-D3(BJ)": 6.1, "r²SCAN-D4": 7.1, "LC-ωPBE-D3(BJ)": 5.0, "ωB97M-V in C-PCM": 3.2}}], "other_minima": [{"point": "intermediate 3", "what": "an adduct", "molecules": "Ge₂H₇O₇F + H₃O⁺ + 3 H₂O", "free_energy_at_25_C_kJ_per_mol": {"ωB97M-V": -3.3, "PBE0-D3(BJ)": -0.5, "r²SCAN-D4": -6.9, "LC-ωPBE-D3(BJ)": 3.5, "ωB97M-V in C-PCM": -1.2}, "energy_without_thermal_terms_by_ωB97M-V_kJ_per_mol": -89.8, "centre": "Ge6", "centre's_charge": 1.8, "centre's_neighbours": [{"atoms": "Ge6–O5", "group": "O(Ge), which leaves", "length_ang": 1.772, "bond_order": 0.73, "charge": -0.93, "hydrogen_bonds_accepted": 0}, {"atoms": "Ge6–O7", "group": "OH", "length_ang": 1.776, "bond_order": 0.79, "charge": -0.86, "hydrogen_bonds_accepted": 0, "angle_from_the_leaving_atom": 118}, {"atoms": "Ge6–O8", "group": "OH", "length_ang": 1.801, "bond_order": 0.7, "charge": -0.81, "hydrogen_bonds_accepted": 1, "angle_from_the_leaving_atom": 120}, {"atoms": "Ge6–O9", "group": "OH₂", "length_ang": 2.024, "bond_order": 0.38, "charge": -0.68, "hydrogen_bonds_accepted": 0, "angle_from_the_leaving_atom": 87}, {"atoms": "Ge6–F10", "group": "F", "length_ang": 1.85, "bond_order": 0.49, "charge": -0.6, "hydrogen_bonds_accepted": 1, "angle_from_the_leaving_atom": 95}]}], "ways_into_side_wells": [{"from": "intermediate 1", "to": "intermediate 3", "point": "saddle 4", "what": "Between the two ends of its descents, H25 moves from O12 to O9.", "unstable_mode_per_cm": "221i", "that_mode_mostly_changes": ["O9–H25", "O12–H25"], "free_energy_at_25_C_kJ_per_mol": {"ωB97M-V": 15.7, "PBE0-D3(BJ)": 15.7, "r²SCAN-D4": 4.0, "LC-ωPBE-D3(BJ)": 22.8, "ωB97M-V in C-PCM": 32.6}, "energy_without_thermal_terms_by_ωB97M-V_kJ_per_mol": -75.1, "note": "By ωB97M-V, with the thermal terms, it lies under a neighbouring minimum, and so is no barrier from that side.", "centre": "Ge6", "centre's_charge": 1.77, "centre's_neighbours": [{"atoms": "Ge6–O5", "group": "O(Ge), which leaves", "length_ang": 1.799, "bond_order": 0.68, "charge": -0.93, "hydrogen_bonds_accepted": 0}, {"atoms": "Ge6–O7", "group": "OH", "length_ang": 1.804, "bond_order": 0.71, "charge": -0.83, "hydrogen_bonds_accepted": 1, "angle_from_the_leaving_atom": 121}, {"atoms": "Ge6–O8", "group": "OH", "length_ang": 1.784, "bond_order": 0.77, "charge": -0.87, "hydrogen_bonds_accepted": 0, "angle_from_the_leaving_atom": 114}, {"atoms": "Ge6–O9", "group": "OH", "length_ang": 1.899, "bond_order": 0.54, "charge": -0.79, "hydrogen_bonds_accepted": 1, "angle_from_the_leaving_atom": 95}, {"atoms": "Ge6–F10", "group": "F", "length_ang": 1.929, "bond_order": 0.41, "charge": -0.6, "hydrogen_bonds_accepted": 1, "angle_from_the_leaving_atom": 90}], "other_changing_bonds": [{"atoms": "O9–H25", "length_ang": 1.305, "bond_order": 0.34}, {"atoms": "O12–H25", "length_ang": 1.134, "bond_order": 0.5}]}], "net_reaction": {"about": "That bond's reaction with the neutral reagent, between separate molecules in the continuum with no explicit water, each at 1 mol/L but for water, which is pure. Against eight measured equilibria, ωB97M-V's net reactions are 28 kJ/mol (109%) too favourable for the four in which HF replaces a borate's OH, and 6 (47%) off on average for the rest. Against the NBS tables (Wagman et al., J. Phys. Chem. Ref. Data 11, Suppl. 2, 1982), ωB97M-V in SMD hydrates a lone HF 14 kJ/mol (43%) too weakly, and a water 4 kJ/mol (16%) too strongly, which by itself makes the side with HF too high.", "smiles": "F + [OH][Ge]([OH])([OH])[O][Ge]([OH])([OH])[OH] >> [OH][Ge]([OH])([OH])[F] + [OH][Ge]([OH])([OH])[OH]", "free_energy_at_25_C_kJ_per_mol": {"ωB97M-V": -29.3, "PBE0-D3(BJ)": -27.7, "r²SCAN-D4": -31.4, "LC-ωPBE-D3(BJ)": -28.6, "CCSD(T)": -25.0, "ωB97M-V in C-PCM": -22.6}, "energy_without_thermal_terms_by_ωB97M-V_kJ_per_mol": -16.0}, "other_saddles_or_held_points": {"about": "These are the structures' own B3LYP-D4 energies, with no thermal terms, above the reactants' complex. None is on the paths above.", "list": [{"between": ["the reactants' complex", "intermediate 3"], "is_a_saddle": true, "energy_kJ_per_mol": 34.8, "changing_bonds_ang": ["Ge–F 2.25", "O–H 1.43", "F–H 1.20", "O–H 1.07", "O–H 1.16"]}]}, "starts_in_the_search": 10374, "series": ["Ge–OGe(OH)₃, with OH or F on the centre, in which what changes is the number of F groups on the centre", "Ge(OH)₃ bound to a bridge or a halogen, in which what changes is the group that leaves", "M(OH)₃–OM(OH)₃, in which what changes is the element M", "Ge(OH)₃–OGe(OH)₃ with each etchant"], "structures_ang": {"the separate cluster": ["O -1.713 0.677 0.645", "Ge -0.489 -0.357 1.429", "O 0.066 0.239 2.997", "O -1.063 -1.975 1.843", "O 0.837 -0.387 0.258", "Ge 0.955 0.186 -1.424", "O 2.352 1.255 -1.607", "O -0.570 0.955 -1.904", "O 1.410 -1.136 -2.508", "H -2.595 0.633 1.051", "H 0.411 1.146 2.950", "H -1.401 -2.460 1.071", "H 2.268 2.072 -1.087", "H -1.192 0.974 -1.143", "H 0.725 -1.821 -2.571"], "the reactants' complex": ["O 1.036 1.004 1.809", "Ge 1.835 0.292 0.386", "O 2.056 -1.444 0.727", "O 3.348 1.106 -0.028", "O 0.871 0.382 -1.081", "Ge -0.831 0.719 -1.462", "O -1.807 -0.752 -1.511", "O -0.911 1.322 -3.117", "O -1.546 1.801 -0.240", "F -1.960 -1.814 0.977", "O -0.290 -2.976 -2.206", "O -1.532 0.344 1.972", "O 0.257 3.477 0.936", "O 0.059 -3.083 0.323", "H 0.836 1.961 1.637", "H 2.603 -1.627 1.511", "H 3.983 1.111 0.708", "H -1.964 -1.131 -0.610", "H -0.272 2.033 -3.293", "H -0.915 2.498 0.083", "H -0.099 4.153 1.535", "H -0.781 -2.581 0.654", "H -0.896 -2.199 -2.179", "H -0.810 -3.704 -2.581", "H -1.710 -0.635 1.591", "H -1.731 0.956 1.199", "H 0.903 3.939 0.378", "H -0.539 0.460 2.075", "H -0.040 -3.129 -0.702", "H 0.847 -2.481 0.510"], "saddle 1": ["O -2.280 -0.151 1.957", "Ge -1.360 -0.482 0.482", "O -0.035 -1.520 1.036", "O -2.349 -1.233 -0.806", "O -0.769 1.024 -0.211", "Ge 0.557 1.466 -1.306", "O 2.003 0.426 -1.292", "O 0.738 3.219 -1.407", "O -0.025 0.998 -2.952", "F 1.731 2.019 0.843", "O 1.447 0.320 2.449", "O -0.724 -1.501 -2.868", "O 1.227 -2.170 -1.345", "O -0.623 1.004 3.895", "H -3.099 0.347 1.793", "H 0.463 -1.896 0.268", "H -2.828 -2.029 -0.513", "H 2.526 0.636 -0.498", "H 1.102 3.552 -0.568", "H -0.746 1.565 -3.273", "H 1.583 1.164 1.677", "H 1.071 -0.456 1.958", "H 0.703 0.599 3.078", "H -1.314 0.603 3.322", "H -0.484 -0.519 -3.020", "H -1.469 -1.478 -2.190", "H 1.710 -1.306 -1.361", "H 1.870 -2.866 -1.553", "H 0.075 -1.883 -2.345", "H -0.699 0.550 4.749"], "intermediate 1": ["O -2.287 -0.134 1.979", "Ge -1.398 -0.445 0.476", "O -0.051 -1.469 1.033", "O -2.393 -1.236 -0.779", "O -0.838 1.049 -0.243", "Ge 0.666 1.527 -1.111", "O 2.051 0.380 -1.268", "O 0.698 3.236 -1.630", "O 0.074 0.951 -2.807", "F 1.443 2.066 0.583", "O 1.399 0.276 2.395", "O -0.688 -1.395 -2.853", "O 1.227 -2.184 -1.274", "O -0.540 0.890 3.889", "H -3.093 0.393 1.848", "H 0.441 -1.866 0.268", "H -2.816 -2.059 -0.478", "H 2.663 0.493 -0.524", "H 0.994 3.807 -0.903", "H -0.625 1.525 -3.157", "H 1.464 1.024 1.717", "H 0.991 -0.497 1.891", "H 0.655 0.552 3.077", "H -1.274 0.533 3.334", "H -0.375 -0.348 -2.876", "H -1.459 -1.421 -2.219", "H 1.698 -1.310 -1.314", "H 1.887 -2.877 -1.428", "H 0.058 -1.856 -2.348", "H -0.571 0.393 4.722"], "saddle 2": ["O -2.016 0.158 -1.245", "Ge -0.466 0.879 -1.777", "O -0.260 0.372 -3.456", "O -0.427 2.638 -1.637", "O 0.729 0.138 -0.689", "Ge 1.755 0.921 0.748", "O 0.461 2.173 0.948", "O 1.555 -0.651 1.628", "O 3.114 1.158 -0.391", "F 2.718 1.626 2.166", "O -1.610 -2.406 -0.296", "O -0.915 -1.332 1.993", "O -1.964 0.919 1.528", "O 0.909 -2.251 -1.019", "H -2.764 0.370 -1.829", "H 0.499 0.796 -3.890", "H -0.164 2.853 -0.714", "H 0.079 -1.134 1.873", "H 0.881 -1.100 -0.855", "H 3.868 1.559 0.071", "H 0.723 2.840 1.603", "H -2.283 -3.091 -0.432", "H -1.932 -1.580 -0.731", "H 1.500 -2.644 -0.353", "H -1.203 -1.867 1.187", "H -2.269 0.746 0.613", "H -1.157 1.472 1.400", "H -1.384 -0.403 1.873", "H 2.049 -0.633 2.465", "H -0.025 -2.530 -0.782"], "intermediate 2": ["O -2.094 0.358 -1.003", "Ge -0.583 1.065 -1.608", "O -0.454 0.753 -3.333", "O -0.397 2.797 -1.370", "O 0.790 0.271 -0.721", "Ge 1.923 0.892 0.826", "O 0.608 2.090 1.133", "O 1.697 -0.778 1.474", "O 3.259 1.246 -0.294", "F 2.910 1.433 2.257", "O -1.590 -2.343 -0.542", "O -0.758 -1.538 1.768", "O -1.778 0.823 1.714", "O 1.004 -2.165 -1.431", "H -2.193 0.546 -0.038", "H -0.848 -0.096 -3.594", "H -0.056 2.940 -0.460", "H 0.230 -1.309 1.651", "H 0.940 -0.711 -1.012", "H 2.999 1.056 -1.210", "H 0.872 2.726 1.819", "H -1.950 -1.480 -0.853", "H -2.306 -2.993 -0.614", "H 1.116 -2.251 -2.391", "H -1.088 -1.947 0.894", "H -1.226 -0.632 1.843", "H -0.976 1.395 1.639", "H -2.337 1.198 2.412", "H 2.209 -0.904 2.291", "H 0.077 -2.441 -1.246"], "saddle 3": ["O -0.570 2.812 -1.138", "Ge -0.566 1.154 -1.762", "O -1.930 0.197 -1.128", "O -0.662 1.140 -3.527", "O 1.011 0.489 -1.293", "Ge 2.024 0.853 1.189", "O 0.605 1.926 1.318", "O 1.597 -0.854 1.355", "O 3.273 1.298 0.032", "F 2.862 1.160 2.712", "O -1.371 -2.409 -0.517", "O -0.877 -1.556 1.859", "O -1.882 0.778 1.585", "O 1.318 -2.157 -0.980", "H -0.171 2.796 -0.243", "H -2.099 0.435 -0.185", "H -1.563 1.294 -3.860", "H 0.100 -1.304 1.774", "H 1.100 -0.492 -1.402", "H 2.890 1.224 -0.863", "H 0.772 2.665 1.930", "H -1.672 -1.546 -0.899", "H -2.065 -3.061 -0.702", "H 1.854 -2.814 -1.449", "H -1.117 -1.997 0.965", "H -1.369 -0.657 1.855", "H -1.051 1.311 1.589", "H -2.499 1.201 2.202", "H 1.659 -1.381 0.512", "H 0.398 -2.504 -0.930"], "the products' complex": ["O -0.345 2.673 -1.082", "Ge -0.470 1.126 -1.940", "O -1.706 0.089 -1.185", "O -0.886 1.439 -3.631", "O 1.125 0.353 -2.007", "Ge 2.027 0.864 1.340", "O 0.603 1.902 1.595", "O 1.525 -0.820 1.484", "O 2.904 1.235 -0.131", "F 3.140 1.191 2.651", "O -1.288 -2.480 -0.444", "O -0.951 -1.536 1.925", "O -1.911 0.794 1.487", "O 1.372 -2.079 -0.847", "H -0.057 2.539 -0.155", "H -1.899 0.389 -0.263", "H -1.749 1.873 -3.736", "H 0.027 -1.277 1.876", "H 1.155 -0.583 -1.674", "H 2.338 1.005 -0.916", "H 0.803 2.729 2.069", "H -1.534 -1.624 -0.879", "H -1.966 -3.133 -0.676", "H 1.973 -2.759 -1.188", "H -1.140 -2.017 1.040", "H -1.443 -0.640 1.851", "H -1.098 1.333 1.631", "H -2.630 1.217 1.982", "H 1.607 -1.321 0.618", "H 0.475 -2.482 -0.792"], "intermediate 3": ["O -2.509 0.449 2.557", "Ge -1.472 -0.090 1.224", "O -0.138 -0.997 1.936", "O -2.337 -1.158 0.088", "O -1.024 1.298 0.243", "Ge 0.453 1.933 -0.502", "O 0.417 3.599 -1.117", "O 1.803 0.813 -0.908", "O -0.367 1.448 -2.288", "F 1.250 2.422 1.095", "O 1.612 0.619 3.093", "O -1.197 -1.055 -2.345", "O 1.140 -2.876 0.487", "O 1.253 -1.604 -1.687", "H -3.239 1.017 2.258", "H 0.592 -3.675 0.439", "H -2.640 -1.992 0.484", "H 0.830 4.203 -0.479", "H 2.483 0.819 -0.213", "H 0.203 1.604 -3.061", "H 1.532 1.365 2.460", "H 0.514 -0.416 2.433", "H 1.314 0.974 3.945", "H 1.208 -2.177 -0.813", "H -0.717 0.507 -2.363", "H -1.732 -1.195 -1.521", "H 0.644 -2.241 1.068", "H 0.303 -1.507 -2.022", "H -1.698 -1.420 -3.091", "H 1.521 -0.667 -1.400"], "saddle 4": ["O -2.266 0.020 2.026", "Ge -1.431 -0.371 0.509", "O -0.163 -1.493 1.061", "O -2.509 -1.081 -0.722", "O -0.760 1.063 -0.236", "Ge 0.778 1.414 -1.101", "O 2.067 0.162 -1.258", "O 0.938 3.098 -1.668", "O 0.131 0.856 -2.797", "F 1.591 1.917 0.575", "O 1.433 0.132 2.399", "O -0.821 -1.388 -2.820", "O 1.045 -2.332 -1.231", "O -0.430 0.842 3.947", "H -3.053 0.578 1.906", "H 0.294 -1.933 0.294", "H -2.998 -1.862 -0.408", "H 2.691 0.231 -0.516", "H 1.281 3.665 -0.958", "H -0.511 1.485 -3.163", "H 1.556 0.871 1.721", "H 0.953 -0.603 1.898", "H 0.722 0.474 3.087", "H -1.193 0.636 3.357", "H -0.401 -0.335 -2.842", "H -1.586 -1.351 -2.185", "H 1.651 -3.077 -1.364", "H 1.582 -1.500 -1.286", "H -0.121 -1.914 -2.324", "H -0.469 1.800 4.101"]}, "run_times": ["search by a learned potential (OrbMol-v2) plus a model of solvation (30 atoms): 939 s on 32 vCPUs (AMD EPYC).", "convergence of saddles, with the descents to their ends, by B3LYP-D4 in C-PCM water, in PySCF, 5 runs (30 atoms): 482 to 1,095 s each on 16 vCPUs (AMD EPYC).", "relaxation of the lowest candidates by B3LYP-D4 in C-PCM water, in PySCF, 7 runs (30 atoms): 80 to 961 s each on 16 vCPUs (AMD EPYC, Intel Xeon).", "vibrations by B3LYP-D4 in C-PCM water, in PySCF, 9 runs (30 atoms): 680 to 1,644 s each on 32 vCPUs (AMD EPYC, Intel Xeon).", "def2-TZVPD single points in PySCF, in four functionals in SMD water, and in ωB97M-V also in C-PCM and a vacuum, 11 runs (30 atoms): 844 to 1,584 s each on 8 vCPUs (AMD EPYC, Intel Xeon).", "search by a learned potential (OrbMol-v2) plus a model of solvation, 3 runs (15 atoms): 130 to 392 s each on 16 vCPUs (AMD EPYC, Intel Xeon).", "relaxation of the lowest candidates by B3LYP-D4 in C-PCM water, in PySCF (15 atoms): 366 s on 8 vCPUs (Intel Xeon).", "vibrations by B3LYP-D4 in C-PCM water, in PySCF (15 atoms): 256 s on 16 vCPUs (AMD EPYC).", "relaxation of the lowest candidates by B3LYP-D4 in C-PCM water, in PySCF, 8 runs (2 to 15 atoms): 12 to 165 s each on 4 vCPUs (AMD EPYC, Intel Xeon).", "vibrations by B3LYP-D4 in C-PCM water, in PySCF, 4 runs (2 to 15 atoms): 7 to 311 s each on 4 vCPUs (AMD EPYC).", "search by a learned potential (OrbMol-v2) plus a model of solvation, 3 runs (2 to 9 atoms): 11 to 198 s each on 4 vCPUs (AMD EPYC, Intel Xeon).", "def2-TZVPD single points in PySCF, in four functionals in SMD water, and in ωB97M-V also in C-PCM and a vacuum, 5 runs (2 to 15 atoms): 11 to 336 s each on 4 vCPUs (AMD EPYC)."]}